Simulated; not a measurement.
{"formula": "BaAuZn2", "space_group": "R3m", "property": "orbital make-up of the electronic states", "method": {"name": "r²SCAN, with Löwdin's projections of the states", "program": "our DFT code", "known_error": "In our tests on 61 crystals, our DFT code and VASP agreed within 0.05 eV on a centre and 1 point on a share nine times in ten, but another choice of orbitals often changes a share by 10 to 60% of itself, and typically moves a centre by 0.1 eV, or by 0.3 for an early metal's d and 0.7 for a metal's p."}, "notes": ["Our DFT code projects the states on free atoms' orbitals, made orthogonal by Löwdin's method, and our own script averages over energy, so counts and shares are approximate.", "A shell's centre is the mean energy of the middle 80% of its filled states, over all its element's atoms, and its marks are the means around their 10% and 90% points. Its count includes its share of the bonds, so a formally empty shell has one too.", "In our tests against measurement (in arXiv:1505.05245 and arXiv:2007.11150), r²SCAN put the d states of Zn and Cd 1.6 to 3.2 eV too high.", "Energies are from the Fermi level, and states are counted down to −12 eV, or −17 for Ba 5p and Zn 3d. A shell may have gaps between its marks, so its centre is a mean and needn't be a level. Weight in a distant band can pull a mark far out, and the centre too.", "Densities of states are of both spins, and are converged to about 5%, except beside narrow peaks and in dips. Those at the Fermi level are averaged over about 0.1 eV, so beside a steep edge they take in its tail.", "The empty d shell of Ba is projected on for the shares, and not for the counts.", "The d shell of Ba is wide enough to take in part of the neighbours' states, so its weight at the Fermi level can be too high.", "These states are calculated without spin–orbit coupling, which would split Au 5d and Ba 5p."], "caution": "Some of these results are doubtful; see the notes after them.", "values": {"filled_shells": {"Ba 5p": {"electrons_per_atom": 6.0, "centre_eV": -14.27, "lower_mark_eV": -14.4, "upper_mark_eV": -14.2}, "Au 5d": {"electrons_per_atom": 9.8, "centre_eV": -4.92, "lower_mark_eV": -6.3, "upper_mark_eV": -4.2}, "Zn 3d": {"electrons_per_atom": 10.0, "centre_eV": -7.53, "lower_mark_eV": -8.0, "upper_mark_eV": -7.0}}, "states_at_the_fermi_level_per_eV_per_atom": 0.49, "mean_states_per_eV_per_atom_in_ranges_from_the_fermi_level": {"−1.5 to 0 eV": 0.38, "−0.3 to 0 eV": 0.57, "0 to 0.3 eV": 0.47, "0 to 1.5 eV": 0.63}, "shares_at_the_fermi_level_percent": {"Ba 5d": 41, "Au 5d": 3, "Zn 3d": 1, "the rest": 55}, "states_at_the_fermi_level_per_eV_per_atom_of_its_element": {"Ba 5d": 0.81, "Au 5d": 0.063, "Zn 3d": 0.006}}, "structure": {"cell": {"a": 4.497, "c": 17.327}, "sites": [["Ba", "3a", 0, 0, 0], ["Au", "3a", 0, 0, 0.1938], ["Zn", "3a", 0, 0, 0.5071], ["Zn", "3a", 0, 0, 0.8098]], "relaxed_in": "r²SCAN", "starting_structure": "a calculated one from the Alexandria database"}, "ground_state": {"method": "r²SCAN", "program": "our DFT code", "energy_above_hull_meV_per_atom": 53, "magnetic_order": "none"}, "notes_on_the_results": {"notes": ["Within 1.5 eV of the Fermi level the density of states, per eV and atom and averaged over about 0.1 eV, is highest (0.93) at +0.65 eV. Within 1.5 eV of the Fermi level it is lowest (0.27) at −0.95 eV.", "The rest of the states lies in shells that aren't named, such as most elements' outer s, or in no orbital, as between the atoms. At the Fermi level it is so large that the named shells are a poor description. Most metals' empty p shells aren't projected on, so their neighbours' counts and shares take in part of that weight."]}, "run_times": {"this_property": ["Our DFT code, r²SCAN single point with density of states, 2 runs (4 atoms, 9×9×9 k-mesh, 17×17×17 k-mesh for the density of states): 61 to 64 s each on 4 vCPUs (Intel Xeon).", "Of these, the runs added for the analysis of the shells (methods run: r²SCAN) used 4.1 vCPU-minutes.", "Of these, the runs added for the analysis of the Fermi level (methods run: r²SCAN) used 4.3 vCPU-minutes.", "A calculation may also rest on runs that weren't added for it."]}}